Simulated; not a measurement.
{"formula": "CaRuIrB2", "space_group": "I-4m2", "property": "plasma frequency and Fermi velocity", "method": {"name": "r²SCAN", "program": "The DFT code and BoltzTraP2 26.3.1", "known_error": "In our tests on 28 metals, its plasma frequencies missed the measured ones by 13% in the median and were mostly too high, most of all in the magnets Fe and FeSn, at 1.7 and 2.6 times the measured."}, "notes": ["BoltzTraP2 interpolated the bands from 625 irreducible k-points. The sums over the Fermi surface are at 300 K, without spin–orbit coupling. The plasma frequency is Drude's, unscreened. All electrons are taken to have one mean free path λ, which isn't calculated. Correlations that make electrons heavier are left out."], "values": {"plasma_frequency_eV": 3.95, "rms_fermi_velocity_1e5_m_per_s": 5.64, "resistivity_times_mean_free_path_1e-16_ohm_m2": 18.2, "lowest_plasma_frequency_eV": 2.71, "highest_plasma_frequency_eV": 4.44, "resistivity_times_mean_free_path_along_best_axis_1e-16_ohm_m2": 14.3, "resistivity_times_mean_free_path_along_worst_axis_1e-16_ohm_m2": 39.3}, "structure": {"cell": {"a": 3.971, "c": 9.781}, "sites": [["Ca", "2a", 0, 0, 0], ["Ru", "2c", 0, 0.5, 0.25], ["Ir", "2d", 0, 0.5, 0.75], ["B", "4e", 0, 0, 0.3171]], "relaxed_in": "r²SCAN", "starting_structure": "a calculated one from the Alexandria database"}, "ground_state": {"method": "r²SCAN", "program": "dft", "energy_above_hull_meV_per_atom": 38, "magnetic_order": "none"}, "notes_on_the_results": {"notes": ["The plasma frequency is 4.44 eV in the ab plane and 2.71 along c, with a root mean square of 3.95. On their own k-mesh, these sums have 0.29 states per eV and atom at the Fermi level.", "The resistivity times λ is 14.3 × 10⁻¹⁶ Ω m² in the ab plane and 39.3 along c, with a harmonic mean of 18.2."]}, "run_times": {"this_property": ["r²SCAN single point with band energies, 4 runs (5 atoms, 576 k-points): from 13 s (bands at 100 k-points) to 23 s (bands at 320 k-points) on 4 vCPUs (AMD EPYC), summing to 79 s.", "r²SCAN single point with band energies (5 atoms, 576 k-points, bands at 625 k-points): 8 s on 16 vCPUs (AMD EPYC).", "BoltzTraP2, band interpolation and Boltzmann transport, 3 runs (5 atoms, 2 bands): from 4 s (264 irreducible k-points) to 5 s (625 irreducible k-points) on 4 vCPUs (AMD EPYC), summing to 14 s.", "Together these used 8.3 vCPU-minutes."]}}